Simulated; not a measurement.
{"formula": "Cu2MnO4", "space_group": "I4_1/amd", "property": "magnetic ordering temperature, exchange couplings and magnons", "method": {"name": "r²SCAN+U (U = 3 eV on Cu and 1.7 eV on Mn) fit to collinear orders' energies, with a classical Monte Carlo", "program": "The DFT code and UppASD 6.0.2", "known_error": "On oxides and fluorides with a U it was mostly too low, and came within a quarter of the measured ordering temperature for 7 of 9 in our first test but only 1 of 11 in a second, where it gave 0.1 to 2 times the measured one, and it was far too high for a ferromagnetic iodide."}, "notes": ["The couplings are from the energies of collinear orders, with the relaxed crystal held. 11 runs were made, in cells of up to 28 atoms. The k-meshes have 60 to 147 points.", "The Curie–Weiss temperature is much rougher than an ordering temperature, and can have the wrong sign where couplings compete.", "With the same couplings, quantum spins S would have mean-field and Curie–Weiss temperatures (S + 1)/S times as large as these classical ones.", "With a U the couplings and magnons may still be too strong. Classical spins order too low, which can hide that in the temperature.", "The remaining notes are on the crystal's structure and ground state.", "In our tests on oxides of divalent Mn or Ni, the gap in r²SCAN with a U was mostly too narrow, by up to 1.8 eV.", "r²SCAN+U can choose the wrong magnetic order, or give one to a crystal that really has none."], "caution": "Some of these results are doubtful; see the notes after them.", "structure": {"origin_choice": 2, "cell": {"a": 5.483, "c": 10.554}, "sites": [["Cu", "8c", 0, 0, 0], ["Mn", "4b", 0, 0.25, 0.375], ["O", "16h", 0, 0.0239, 0.7462]], "relaxed_in": "r²SCAN+U (U = 3 eV on Cu and 1.7 eV on Mn)", "starting_structure": "a calculated one from the Alexandria database"}, "values": {"neel_temperature_K": null}, "ground_state": {"method": "r²SCAN+U", "program": "dft", "energy_above_hull_meV_per_atom": 244, "magnetic_order": "antiferromagnetic"}, "notes_on_the_results": {"notes": ["The fit is too poor for any of the figures below to be given as a value. Such a misfit comes from couplings of more than two spins, from orbitals that are filled differently in different orders, or from longer couplings than could be fitted.", "They are fitted to E = −Σ J e·e over pairs of unit vectors, so a positive J favours parallel spins. There are 4 couplings, out to 6.7 Å, which take in those of longer bonds. Of the couplings, 2 are too small to tell from none, and taken as none. The fit misses the energies by 2.4 meV per spin, where those energies span 37 meV per spin. The spins are Mn 5.0 μB, by the orders' net moments.", "The chief couplings in meV, each with the first atom's number of such neighbours and how their spins lie: Mn–Mn −3.19 (4 at 3.80 Å, opposed), +7.27 (4 at 5.48 Å, parallel).", "All of one atom's couplings add up to: Mn +41.8 meV. In such a sum each counts as positive where it favours this order. In the model, parallel spins lie 13 meV per spin above this order, with the structure held.", "In the model this order is stable against every small turn, so no spiral, canting or other order lies lower.", "In a classical Monte Carlo (UppASD) it orders at 119 K, against 162 K in mean field. The Curie–Weiss temperature is +63 K for these classical spins.", "Magnons, by UppASD's linear spin-wave theory without anisotropy: their band is 28 meV wide, and long waves travel at 4.8 km/s in the fastest direction and 2.0 in the slowest."]}, "run_times": {"this_property": ["r²SCAN+U single point, 4 runs (spin-polarised): from 28 s (14 atoms, 147 k-points) to 97 s (28 atoms, 64 k-points) on 4 vCPUs (Intel Xeon), summing to 3.9 min.", "r²SCAN+U single point, 7 runs (28 atoms, spin-polarised): from 21 s (64 k-points) to 41 s (60 k-points) on 16 vCPUs (Intel Xeon), summing to 4.0 min.", "UppASD, classical Heisenberg Monte Carlo temperature scan with the model's ground state and spin waves (2 spins and 8 couplings per cell, supercells of some thousands of spins): 14 s on 16 vCPUs (Intel Xeon).", "Together these used 84 vCPU-minutes."]}}